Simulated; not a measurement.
{"formula": "Sr2AgCuSe2F2", "space_group": "P-4m2", "property": "elastic stiffness", "method": {"name": "r²SCAN, from the stresses under small strains with the atoms relaxed, at 0 K", "program": "dft", "known_error": "In our tests of r²SCAN on semiconductors and insulators without moments, the bulk modulus was typically 6% from the measured one (167 crystals), and the shear modulus 4%, mostly too high (57)."}, "notes": ["The remaining notes are on the crystal's structure and ground state.", "r²SCAN puts Cu's and Ag's filled d levels too high, so such a compound's gap is typically 0.6 to 1.1 eV too narrow, and can close."], "caution": "Some of these results are doubtful; see the notes after them.", "structure": {"cell": {"a": 4.11, "c": 9.107}, "sites": [["Ag", "1a", 0, 0, 0], ["Sr", "2g", 0, 0.5, 0.3463], ["Cu", "1b", 0.5, 0.5, 0], ["Se", "2g", 0, 0.5, 0.815], ["F", "1c", 0.5, 0.5, 0.5], ["F", "1d", 0, 0, 0.5]], "relaxed_in": "r²SCAN", "starting_structure": "a calculated one from the Open Quantum Materials Database"}, "values": {"bulk_modulus_GPa": null, "shear_modulus_GPa": null, "young_modulus_GPa": null, "poisson_ratio": null, "elastically_stable": null, "elastic_constants_GPa": null, "density_g_per_cm3": 5.86}, "ground_state": {"method": "r²SCAN", "program": "dft", "energy_above_hull_meV_per_atom": 29, "magnetic_order": "none"}, "notes_on_the_results": {"notes": ["A strain of about 1% moves atoms by up to 0.39 Å, and that cell ends about 4 meV per atom below the relaxed crystal. So the crystal is unstable, or only a small barrier keeps it from a lower structure, and there are no reliable elastic constants. Atoms of the site Cu move furthest, one of them roughly along [20−1], under the strain ε₂ = +1%, ε₅ = −1.5% (x along a and y in the plane of a and b).", "A linear fit to the stresses all the same gives, in GPa, C₁₁ = 122, C₁₂ = 34.2, C₁₃ = 47.0, C₃₃ = 77.4, C₄₄ = −83.2, C₆₆ = 23.5 (atoms relaxed under strains of about 1%, x along a and y in the plane of a and b). By those the crystal would be mechanically unstable, but such a fit can't show that it is. These numbers may be far off, and don't count as results.", "That fit includes the lower structure's stress, so its numbers aren't this crystal's."]}, "run_times": {"this_property": ["r²SCAN relaxation in a fixed cell for the elastic constants, 2 runs (8 atoms, 128 k-points): 27 s (8 steps) and 31 s (7 steps) on 16 vCPUs (AMD EPYC).", "r²SCAN relaxation in a fixed cell for the elastic constants, 2 runs (8 atoms, 128 k-points, 3 steps): 39 to 40 s each on 4 vCPUs (AMD EPYC).", "Together these used 21 vCPU-minutes."]}}